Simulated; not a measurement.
{"formula": "Mn2PdAu9", "space_group": "P4/mmm", "property": "relaxed structure and formation energy", "method": {"name": "r²SCAN", "program": "our DFT code", "known_error": "On magnetic metals in our tests, it missed measured formation enthalpies by 0.08 eV per atom and volumes by 2% on average. Its competing phases and elements may have used any of our builds. Put on one zero, their energies agreed within 0.13 meV per atom in nine of ten, but about one magnetic run in fifty ended in another state."}, "notes": ["A learned potential took the relaxation's first steps, and DFT finished it. No distortion of lower symmetry was looked for, except any that an order of spins or orbitals brings, so the crystal may be unstable against one.", "The values with spin–orbit coupling rest on a further run, with no atom moved and the spins started along c. All the others leave it out. In our tests on six compounds, our DFT code and VASP differed by 0.01 eV per atom on average in the coupling's effect on the formation energy.", "The hull is built from a list of measured and predicted phases of these elements, in the same method. Most of those were relaxed by a learned potential and then loosely by DFT, which in a few left the potential's cell as it was.", "In our tests the cohesive energies of 22 transition metals missed by 0.4 eV per atom on average, and a compound carries its elements' errors in proportion.", "The states at the Fermi level are averaged over about 0.1 eV.", "A label such as Au1 counts that element's sites, in the structure's order.", "The formation energy is relative to antiferromagnetic δ-Mn (lower in r²SCAN than its usual form), fcc Pd (ferromagnetic in r²SCAN, unlike the real metal; the moments lower that metal by about 10 meV per Pd atom) and fcc Au.", "Our list of phases has no other structure of this formula, so none was compared.", "r²SCAN can give a metal moments that are too large, or that the real one lacks, and can choose the wrong order."], "structure": {"cell": {"a": 4.101, "c": 12.126}, "sites": [["Mn", "2g", 0, 0, 0.329], ["Pd", "1a", 0, 0, 0], ["Au", "1c", 0.5, 0.5, 0], ["Au", "2e", 0, 0.5, 0.5], ["Au", "2h", 0.5, 0.5, 0.333], ["Au", "4i", 0, 0.5, 0.167]], "relaxed_in": "r²SCAN", "before_relaxation": {"source": "a calculated one from the Alexandria database", "space_group": "P4/mmm", "cell": {"a": 4.133, "c": 12.217}, "sites": [["Mn", "2g", 0, 0, 0.3302], ["Pd", "1a", 0, 0, 0], ["Au", "1c", 0.5, 0.5, 0], ["Au", "2e", 0, 0.5, 0.5], ["Au", "2h", 0.5, 0.5, 0.3336], ["Au", "4i", 0, 0.5, 0.168]]}}, "values": {"formation_energy_eV_per_atom": -0.166, "energy_above_hull_meV_per_atom": 35, "cohesive_energy_eV_per_atom": 3.61, "band_gap_eV": 0.0, "states_at_fermi_level_per_eV_per_atom": 0.33, "unenhanced_sommerfeld_coefficient_mJ_per_K2_per_mol_of_atoms": 0.78, "density_g_per_cm3": 16.2, "volume_Å3_per_atom": 16.99, "magnetic_order": "antiferromagnetic", "kind_of_order_is_decided_in_this_method": true, "net_moment_μB_per_formula_unit": 0.0, "formation_energy_with_spin_orbit_eV_per_atom": -0.177, "band_gap_with_spin_orbit_eV": 0.0, "states_at_fermi_level_with_spin_orbit_per_eV_per_atom": 0.36, "dimensions_of_bonding": 3, "is_polar": false, "nearest_neighbours_Å": {"Mn–Au": 2.84, "Au–Au": 2.87, "Pd–Au": 2.88}, "neighbours": {"Mn": "12 Au (4 at 2.84, 4 at 2.90 and 4 at 2.92 Å) [cuboctahedron]", "Pd": "12 Au (8 at 2.88 and 4 at 2.90 Å) [cuboctahedron]", "Au1": "8 Au at 2.88 Å and 4 Pd at 2.90 Å [cuboctahedron]", "Au2": "8 Au (4 at 2.88 and 4 at 2.90 Å) and 4 Mn at 2.92 Å [cuboctahedron]", "Au3": "8 Au (4 at 2.87 and 4 at 2.88 Å) and 4 Mn at 2.90 Å [cuboctahedron]", "Au4": "2 Mn at 2.84 Å, 8 Au (2 at 2.87, 2 at 2.88 and 4 at 2.90 Å) and 2 Pd at 2.88 Å [cuboctahedron]"}, "shortest_distances_of_other_pairs_Å": {"Mn–Pd": 3.99}, "lowest_mixture_of_other_formulas": [{"formula": "MnAu4", "space_group": "I4/m", "share_of_atoms": 0.625, "formation_energy_eV_per_atom": -0.199, "structure_is_from": "the Materials Project"}, {"formula": "MnPd2Au5", "space_group": "Pbam", "share_of_atoms": 0.333, "formation_energy_eV_per_atom": -0.232, "structure_is_from": "OQMD"}, {"formula": "Au", "share_of_atoms": 0.042}], "energy_above_that_mixture_meV_per_atom": 35}, "run_times": {"relaxation_and_ground_state": ["The learned potential PET-OMat, first guess at the structure, which DFT may not use (12 atoms): 9 s on 4 vCPUs (AMD EPYC).", "Our DFT code, r²SCAN single point, 4 runs (12 atoms, spin-polarised): from 12 s (50 k-points) to 38 s (294 k-points, light settings) on 4 vCPUs, summing to 2.0 min.", "Our DFT code, r²SCAN single point, 12 runs (spin-polarised): from 12 s (12 atoms, 432 k-points) to 51 s (24 atoms, 242 k-points) on 16 vCPUs (Intel Xeon), summing to 6.2 min.", "Our DFT code, r²SCAN relaxation (12 atoms, 243 k-points, spin-polarised, 4 steps): 16 s on 16 vCPUs (Intel Xeon).", "Our DFT code, r²SCAN single point with band energies (24 atoms, 242 k-points, bands at 70 k-points, spin-polarised): 1.7 min on 16 vCPUs (Intel Xeon).", "Our DFT code, r²SCAN single point with density of states (24 atoms, 50 k-points, 400-point k-mesh for the density of states, spin-polarised): 49 s on 16 vCPUs (Intel Xeon).", "Our DFT code, r²SCAN+SOC single point with density of states (24 atoms, 50 k-points, 400-point k-mesh for the density of states): 3.0 min on 16 vCPUs (Intel Xeon).", "Together these used 3.3 vCPU-hours."]}}